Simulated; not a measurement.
{"material": "amorphous Hf₅₃Mg₄₇ oxide", "family": "amorphous high-κ oxides", "design": {"base": "Hf", "second": "Mg", "second_percent": 47, "third": null, "third_percent": 0, "fourth": null, "fourth_percent": 0, "nitrogen": 0}, "nominal_atomic_percent": {"Hf": 20.95, "Mg": 18.58, "O": 60.47}, "method": "One cell of this glass, which learned potentials quenched from the melt and DFT then relaxed. One cell's values scatter about the glass's. Springs kept the hot anions from pairing. So fast a quench leaves more disorder than a real glass has, and the composition may really crystallise or unmix. VASP then calculated the cells in r²SCAN+rVV10 at one k-point, without spin. A cell counts as relaxed if no force is over 0.15 eV/Å. A learned potential proposes how the ions follow a strain or a field, and directions in which it slides are pinned. That can leave one cell's modulus a fifth too high. The moduli are Voigt's averages, an upper bound. Neighbours are counted within 1.32 times the cation's usual distance to its three nearest anions, and their means are over the cations. The mean bond length averages each kind of bond's median. The formation energy is from the elements' crystals and molecules, whose runs had their own cutoff and k-meshes, with no correction. The electrons' responses are plain r²SCAN's. The spectrum is of independent electrons on a finer mesh, with the empty bands raised by HSE06's shift. Tauc's line is fitted where α is 30,000 to 200,000 per cm, and no gap is given where it ends well below the cells' lowest transitions. The index is at 633 nm, from ε∞ in a finite field, with that spectrum's dispersion.", "check_against_measurements": {"summary": "Against measurements on dense films and bulk glasses of oxides and oxynitrides, this method's mean error, and its root-mean-square error in a change, were: density 1% low and 5% (45 cases); Young's modulus 18% low and 21% (29 cases); index 1% high and 3% (34 cases); dielectric constant κ 3% low and 37% (76 cases); Tauc gap 13% low and 23% (31 cases, and 1 with no value). Over amorphous materials of all sorts, they were 1% high and 2% for 50 bond lengths, and 1% high and 13% for 53 coordination numbers. No formation energy or thermal conductivity was compared.", "properties": {"density": {"bar": "met", "least_change_taken_as_resolved": "12%"}, "Young's modulus": {"bar": "missed, with an error in a change of 21% (23% among films), against a bar of 11% and 64% for predicting no change", "least_change_taken_as_resolved": "26%"}, "refractive index": {"bar": "missed, with an error in a change of 4.1% among films, against a bar of 3.5% and 19% for predicting no change", "least_change_taken_as_resolved": "7%"}, "dielectric constant κ": {"bar": "missed, with an error in a change of 37% (45% among films), against a bar of 15% and 90% for predicting no change", "least_change_taken_as_resolved": "57%"}, "Tauc gap": {"bar": "missed, with an error in a change of 23%, against a bar of 9% and 39% for predicting no change", "least_change_taken_as_resolved": "26%"}, "mean bond length": {"bar": "missed, with an error in a change of 2.7% among films, against a bar of 2% and 22% for predicting no change", "least_change_taken_as_resolved": "4%"}, "mean coordination number": {"bar": "missed, with an error in a change of 13% (15% among films), against a bar of 10% and 69% for predicting no change", "least_change_taken_as_resolved": "17%"}}}, "atoms_in_the_cell": {"Hf": 21, "Mg": 18, "O": 60}, "density_g_per_cm3": 7.408, "youngs_modulus_gpa": 151.35, "mean_coordination": 5.744, "mean_bond_length_angstrom": 2.075, "formation_energy_ev_per_atom": -3.413, "bulk_modulus_gpa": 129.725, "shear_modulus_gpa": 57.964, "failures": [], "structure_from_the_learned_potential": {"cubic_cell_side_angstrom": 10.501, "positions_angstrom": {"Hf": [[9.784, 3.718, 0.954], [5.36, 4.781, 2.135], [9.158, 1.301, 8.968], [4.88, 5.643, 8.934], [2.02, 10.21, 5.336], [1.966, 3.034, 3.905], [9.701, 1.52, 3.526], [6.609, 7.465, 1.096], [2.28, 8.139, 0.228], [9.082, 9.635, 0.743], [6.75, 7.064, 6.391], [1.562, 0.811, 1.315], [1.746, 5.691, 2.345], [6.641, 9.491, 8.932], [0.867, 7.1, 5.342], [2.006, 2.813, 8.888], [8.712, 6.422, 3.733], [8.168, 4.432, 8.707], [5.569, 4.324, 5.16], [1.527, 5.814, 8.736], [7.092, 1.819, 1.294]], "Mg": [[0.775, 9.362, 8.15], [9.847, 6.787, 0.798], [4.68, 9.73, 1.631], [1.36, 8.759, 2.823], [5.304, 1.346, 3.972], [2.845, 4.96, 6.115], [8.953, 7.725, 8.444], [5.413, 9.899, 5.998], [4.231, 7.589, 3.881], [7.563, 1.579, 6.148], [8.856, 9.502, 5.792], [4.002, 2.402, 1.419], [3.769, 7.951, 7.301], [5.714, 2.268, 8.157], [3.362, 0.101, 8.637], [0.112, 2.638, 6.439], [7.221, 9.388, 3.466], [3.732, 1.958, 6.187]], "O": [[3.175, 7.149, 9.161], [2.764, 9.681, 1.639], [0.683, 0.102, 3.292], [5.828, 2.524, 6.176], [2.447, 8.439, 4.46], [8.886, 2.942, 7.517], [2.211, 6.628, 6.837], [5.446, 8.92, 0.053], [5.835, 3.234, 3.428], [5.483, 0.88, 2.064], [3.203, 4.554, 9.173], [8.08, 6.116, 7.72], [3.154, 4.246, 2.089], [7.93, 8.037, 4.736], [10.499, 3.088, 4.503], [3.979, 0.348, 5.105], [7.288, 0.92, 8.034], [0.682, 2.63, 2.119], [2.9, 1.62, 2.818], [1.811, 5.266, 4.339], [8.339, 2.784, 10.2], [7.951, 8.12, 10.132], [5.708, 7.38, 8.244], [2.524, 9.612, 7.141], [0.6, 3.89, 9.886], [2.727, 1.831, 0.063], [1.418, 4.118, 7.337], [9.26, 0.928, 5.402], [1.973, 9.828, 9.717], [1.29, 6.27, 0.331], [5.348, 6.007, 0.411], [6.227, 4.098, 8.744], [0.567, 1.505, 8.174], [10.167, 0.908, 0.431], [0.324, 7.405, 8.649], [7.2, 5.504, 5.099], [8.346, 0.181, 2.415], [7.671, 8.756, 7.229], [4.821, 5.395, 6.776], [0.249, 8.979, 6.042], [6.744, 0.205, 4.863], [1.794, 1.721, 5.578], [10.097, 5.277, 2.198], [7.485, 0.308, 10.442], [9.737, 6.09, 5.425], [2.888, 7.27, 2.098], [5.676, 8.415, 2.667], [3.598, 3.503, 5.083], [5.034, 10.002, 7.926], [8.505, 2.791, 2.356], [9.458, 9.789, 8.965], [0.351, 8.642, 0.982], [5.067, 8.021, 5.69], [8.442, 7.977, 2.044], [8.894, 5.335, 10.349], [0.247, 7.299, 3.395], [7.109, 5.809, 2.343], [5.681, 3.187, 0.801], [4.732, 5.687, 3.826], [3.732, 1.958, 8.096]]}}, "structure_relaxed_by_dft": {"cubic_cell_side_angstrom": 10.487, "positions_angstrom": {"Hf": [[9.76, 3.711, 0.961], [5.349, 4.767, 2.123], [9.138, 1.3, 8.956], [4.869, 5.649, 8.921], [2.003, 10.202, 5.318], [1.965, 3.044, 3.9], [9.686, 1.519, 3.515], [6.598, 7.446, 1.094], [2.279, 8.129, 0.218], [9.065, 9.619, 0.74], [6.755, 7.044, 6.372], [1.555, 0.797, 1.297], [1.749, 5.691, 2.343], [6.63, 9.464, 8.916], [0.87, 7.092, 5.333], [2.002, 2.811, 8.874], [8.712, 6.388, 3.723], [8.178, 4.436, 8.693], [5.555, 4.317, 5.15], [1.518, 5.802, 8.729], [7.081, 1.811, 1.289]], "Mg": [[0.765, 9.387, 8.145], [9.842, 6.783, 0.803], [4.677, 9.705, 1.639], [1.37, 8.742, 2.815], [5.313, 1.329, 3.968], [2.84, 4.963, 6.113], [8.955, 7.73, 8.427], [5.416, 9.882, 5.987], [4.231, 7.574, 3.887], [7.556, 1.583, 6.151], [8.836, 9.503, 5.775], [3.997, 2.383, 1.436], [3.766, 7.975, 7.302], [5.709, 2.305, 8.158], [3.353, 0.107, 8.628], [0.108, 2.636, 6.424], [7.225, 9.353, 3.459], [3.729, 1.946, 6.174]], "O": [[3.183, 7.144, 9.144], [2.765, 9.669, 1.634], [0.676, 0.09, 3.294], [5.818, 2.52, 6.169], [2.447, 8.419, 4.459], [8.874, 2.93, 7.51], [2.207, 6.627, 6.841], [5.433, 8.898, 0.058], [5.82, 3.215, 3.416], [5.468, 0.875, 2.058], [3.19, 4.554, 9.139], [8.095, 6.115, 7.701], [3.142, 4.229, 2.096], [7.939, 8.013, 4.73], [0.006, 3.096, 4.487], [3.978, 0.335, 5.094], [7.258, 0.92, 8.029], [0.661, 2.61, 2.111], [2.879, 1.612, 2.817], [1.822, 5.283, 4.342], [8.325, 2.788, 10.19], [7.94, 8.105, 10.114], [5.73, 7.366, 8.247], [2.502, 9.619, 7.137], [0.594, 3.881, 9.885], [2.721, 1.836, 0.064], [1.398, 4.115, 7.327], [9.264, 0.95, 5.408], [1.962, 9.837, 9.723], [1.292, 6.261, 0.34], [5.328, 5.997, 0.414], [6.235, 4.126, 8.728], [0.569, 1.491, 8.167], [10.14, 0.91, 0.424], [0.341, 7.421, 8.674], [7.199, 5.484, 5.079], [8.331, 0.181, 2.414], [7.66, 8.749, 7.21], [4.821, 5.397, 6.762], [0.238, 8.974, 6.027], [6.759, 0.194, 4.857], [1.79, 1.719, 5.578], [10.076, 5.271, 2.204], [7.467, 0.304, 10.428], [9.735, 6.059, 5.418], [2.889, 7.265, 2.091], [5.673, 8.39, 2.673], [3.59, 3.502, 5.085], [5.006, 9.945, 7.911], [8.484, 2.791, 2.361], [9.429, 9.778, 8.946], [0.35, 8.639, 0.98], [5.068, 8.004, 5.688], [8.429, 7.967, 2.041], [8.889, 5.344, 10.335], [0.248, 7.292, 3.383], [7.104, 5.789, 2.334], [5.668, 3.171, 0.781], [4.727, 5.674, 3.812], [3.732, 1.961, 8.086]]}}, "run_times": ["melt and quench on the learned potential PET-MAD-S 1.6 (with VASP's single points, to correct its pressure), 6 runs (99 to 101 atoms): 4,007 to 9,960 s each on 4 vCPUs (AMD EPYC, Intel Xeon).", "r²SCAN+rVV10 relaxation in VASP, 6 runs (99 to 101 atoms): 254 to 667 s each on 16 vCPUs (AMD EPYC, Intel Xeon).", "r²SCAN response to a field in VASP, 4 runs (99 to 101 atoms): 971 to 1,670 s each on 16 vCPUs (AMD EPYC).", "r²SCAN+rVV10 force constants in VASP, 4 runs (99 to 101 atoms): 650 to 1,097 s each on 16 vCPUs (AMD EPYC, Intel Xeon).", "r²SCAN+rVV10 elastic constants in VASP, 6 runs (99 to 101 atoms): 753 to 2,089 s each on 16 vCPUs (AMD EPYC, Intel Xeon).", "HSE06 levels in VASP, 4 runs (99 to 101 atoms): 145 to 218 s each on 16 vCPUs (AMD EPYC, Intel Xeon).", "r²SCAN optical spectrum in VASP, 4 runs (99 to 101 atoms): 439 to 863 s each on 16 vCPUs (AMD EPYC, Intel Xeon)."]}